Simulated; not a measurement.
{"material": "amorphous La₀.₉Al₀.₁O₀.₉₁N₀.₃₉ on Si", "family": "amorphous insulators on silicon, germanium and other cubic channels", "design": {"channel": "Si", "host": "La", "guest": "Al", "share": 0.1, "nitrogen": 0.3}, "what": "one cell of amorphous La₀.₉Al₀.₁O₀.₉₁N₀.₃₉", "formula": "Al4La36N16O36", "method": "Quenched from the melt with the learned potential PET-MAD, which also gave the vibrations, and relaxed with its cell in r²SCAN (our DFT code). The gap with vibrations is from one snapshot, so its difference from the gap at rest is noisy. A gap is at Γ. It passes over one filled level for every 20 anions, and up to as many empty ones that are spread over fewer than ten atoms. The optical permittivity is from r²SCAN in VASP.", "check_against_measurements": {"summary": "This method failed its check, against internal photoemission from one group on 12 channels and photoemission from seven groups on silicon. Between channels, a change in the insulator's conduction edge over the channel's valence edge was 0.68 eV off (root mean square), where 0.5 was allowed and predicting no change gives 0.70. A change of insulator was 0.69 eV off for electrons, against 0.64, and 0.87 for holes, against 0.92. Without silica, both were about twice as far off as predicting no change. Against internal photoemission, the conduction edges of insulators other than silica lay 0.5 eV too low on silicon, on average, and 0.5 eV too high on germanium. Barriers for holes were 0.7 eV too high on average, and Al₂O₃'s and HfO₂'s on silicon 0.9 to 2.3 eV too high. Nine of the alloy channels weren't compared, SiGe among them. The channel's gap, which the barrier for electrons subtracts, is unchecked, as are the density, the permittivity and the bonds.", "properties": {}}, "caveats": ["By our own rule, a cell is partly crystallised if its cations' strongest Bragg peak is over half a perfect crystal's. Glassy ones have 0.15 to 0.4 of it, and some lie between.", "The hybrid's gaps of these glasses can miss those of real films by about 2 eV either way. Silica's is 9.9 eV against a measured 8.9 (Afanas'ev and Stesmans, 2000)."], "quench_ps": 13.8, "partly_crystallised": false, "density_g_cm3": 5.463, "optical_permittivity_zz": 4.652, "gap_ev": {"r2scan": 2.048, "hse06": 2.787, "dielectric_dependent_pbe0": 3.26, "dielectric_dependent_pbe0_with_vibrations": 2.971}, "cations": {"Al": {"anions_around": 4.0, "median_bond_angstrom": 1.858}, "La": {"anions_around": 5.5, "median_bond_angstrom": 2.437}}, "largest_force_left_ev_angstrom": 0.043, "structure_from_learned_potential": {"lattice_angstrom": [[12.12, 0.0, 0.0], [0.0, 12.12, 0.0], [0.0, 0.0, 12.12]], "sites_fractional": [["O", 0.982, 0.7092, 0.7246], ["La", 0.4207, 0.55, 0.9119], ["La", 0.4078, 0.7892, 0.7278], ["La", 0.5884, 0.3912, 0.6368], ["O", 0.0409, 0.6877, 0.9626], ["La", 0.9244, 0.7109, 0.3334], ["La", 0.2207, 0.0025, 0.5668], ["La", 0.0655, 0.248, 0.6208], ["N", 0.2296, 0.1914, 0.9503], ["La", 0.3137, 0.4543, 0.6476], ["O", 0.5182, 0.5428, 0.7385], ["N", 0.2629, 0.2596, 0.263], ["O", 0.159, 0.097, 0.7147], ["La", 0.3447, 0.1309, 0.784], ["La", 0.1169, 0.7296, 0.5849], ["O", 0.2324, 0.5806, 0.5179], ["O", 0.3328, 0.567, 0.2183], ["O", 0.4413, 0.9679, 0.8134], ["N", 0.2644, 0.9303, 0.189], ["La", 0.8693, 0.5446, 0.6338], ["La", 0.2079, 0.729, 0.1683], ["O", 0.0212, 0.3065, 0.3225], ["O", 0.9735, 0.9368, 0.8645], ["La", 0.4188, 0.8965, 0.3184], ["O", 0.0354, 0.8722, 0.4718], ["N", 0.6943, 0.3139, 0.795], ["O", 0.9588, 0.3912, 0.5466], ["La", 0.3651, 0.2499, 0.4345], ["O", 0.4985, 0.079, 0.3682], ["O", 0.5402, 0.7271, 0.3322], ["Al", 0.259, 0.3315, 0.8909], ["O", 0.142, 0.1184, 0.4292], ["O", 0.7694, 0.8289, 0.3634], ["N", 0.4028, 0.3274, 0.8257], ["O", 0.947, 0.2241, 0.7729], ["La", 0.8608, 0.3463, 0.9012], ["La", 0.8689, 0.9878, 0.4584], ["N", 0.7945, 0.6258, 0.2043], ["O", 0.7533, 0.9521, 0.0884], ["O", 0.5872, 0.4724, 0.0009], ["La", 0.1267, 0.5463, 0.8482], ["La", 0.6725, 0.7839, 0.2003], ["N", 0.8489, 0.3998, 0.0939], ["N", 0.8134, 0.752, 0.9139], ["La", 0.8036, 0.2907, 0.4481], ["La", 0.048, 0.1077, 0.8866], ["La", 0.647, 0.7634, 0.5121], ["O", 0.7331, 0.6956, 0.676], ["O", 0.5401, 0.9276, 0.1746], ["La", 0.8994, 0.2255, 0.1791], ["Al", 0.9319, 0.6747, 0.86], ["La", 0.6694, 0.6246, 0.8515], ["O", 0.4392, 0.4234, 0.4983], ["La", 0.9251, 0.8679, 0.0318], ["La", 0.6414, 0.0956, 0.2317], ["La", 0.3853, 0.6113, 0.392], ["O", 0.0844, 0.5553, 0.2324], ["N", 0.3704, 0.1239, 0.5865], ["La", 0.5629, 0.921, 0.9527], ["O", 0.8977, 0.15, 0.5542], ["La", 0.2225, 0.4277, 0.1634], ["La", 0.5669, 0.2925, 0.9313], ["La", 0.9423, 0.5672, 0.0952], ["La", 0.7716, 0.1517, 0.7138], ["Al", 0.7567, 0.0696, 0.9874], ["La", 0.2722, 0.1165, 0.1228], ["La", 0.8247, 0.8713, 0.7548], ["O", 0.7083, 0.2926, 0.27], ["N", 0.7143, 0.0096, 0.8512], ["O", 0.9821, 0.6157, 0.4904], ["La", 0.6886, 0.4574, 0.1753], ["O", 0.272, 0.7598, 0.347], ["N", 0.2451, 0.4607, 0.9765], ["La", 0.5435, 0.04, 0.5577], ["N", 0.0279, 0.8018, 0.1972], ["N", 0.5194, 0.7353, 0.9043], ["O", 0.815, 0.1006, 0.3206], ["O", 0.7308, 0.9417, 0.5825], ["Al", 0.1285, 0.2088, 0.3147], ["O", 0.2882, 0.6133, 0.7703], ["N", 0.4837, 0.8509, 0.5453], ["O", 0.0859, 0.1198, 0.2016], ["O", 0.6603, 0.2132, 0.561], ["La", 0.0891, 0.4661, 0.4228], ["O", 0.2395, 0.8449, 0.6652], ["O", 0.2086, 0.3439, 0.5203], ["La", 0.1076, 0.949, 0.2964], ["O", 0.6307, 0.1392, 0.0421], ["O", 0.1712, 0.3683, 0.7696], ["N", 0.9125, 0.5243, 0.8441], ["N", 0.8855, 0.1484, 0.0024], ["O", 0.7296, 0.4557, 0.5321]]}, "structure_after_r2scan": {"lattice_angstrom": [[12.213, -0.088, -0.267], [-0.088, 12.265, 0.035], [-0.267, 0.035, 11.997]], "sites_fractional": [["O", 0.9963, 0.706, 0.7295], ["La", 0.4251, 0.5575, 0.9146], ["La", 0.4112, 0.7896, 0.7215], ["La", 0.5837, 0.3873, 0.6452], ["O", 0.0578, 0.6779, 0.9705], ["La", 0.92, 0.7187, 0.3373], ["La", 0.1999, 0.008, 0.5663], ["La", 0.0609, 0.2553, 0.6251], ["N", 0.2379, 0.1929, 0.9494], ["La", 0.3132, 0.4556, 0.6491], ["O", 0.5169, 0.5433, 0.7417], ["N", 0.2775, 0.251, 0.254], ["O", 0.151, 0.1023, 0.7179], ["La", 0.3421, 0.1284, 0.7808], ["La", 0.1231, 0.7255, 0.5868], ["O", 0.2281, 0.5782, 0.5172], ["O", 0.3218, 0.5565, 0.2267], ["O", 0.441, 0.9665, 0.8088], ["N", 0.2602, 0.9277, 0.187], ["La", 0.8717, 0.5449, 0.6333], ["La", 0.1933, 0.7195, 0.1687], ["O", 0.0517, 0.3186, 0.2821], ["O", 0.9765, 0.9475, 0.8687], ["La", 0.4183, 0.8895, 0.315], ["O", 0.0379, 0.8763, 0.4722], ["N", 0.6896, 0.3077, 0.8038], ["O", 0.9534, 0.3891, 0.5315], ["La", 0.3573, 0.2491, 0.4402], ["O", 0.5088, 0.0625, 0.3699], ["O", 0.5373, 0.7251, 0.3281], ["Al", 0.267, 0.3309, 0.8886], ["O", 0.1395, 0.1226, 0.4142], ["O", 0.7674, 0.8362, 0.3589], ["N", 0.4037, 0.3237, 0.8185], ["O", 0.9481, 0.2353, 0.7796], ["La", 0.8562, 0.3504, 0.9046], ["La", 0.8715, 0.9904, 0.4599], ["N", 0.7865, 0.6284, 0.2101], ["O", 0.7507, 0.9592, 0.0918], ["O", 0.5855, 0.4771, 0.0028], ["La", 0.1304, 0.5421, 0.8513], ["La", 0.6648, 0.7799, 0.1968], ["N", 0.8407, 0.4054, 0.0979], ["N", 0.8302, 0.7496, 0.9204], ["La", 0.7877, 0.287, 0.4569], ["La", 0.0488, 0.118, 0.8972], ["La", 0.6528, 0.7651, 0.5102], ["O", 0.7417, 0.6935, 0.6771], ["O", 0.5345, 0.9257, 0.168], ["La", 0.8944, 0.2326, 0.1825], ["Al", 0.9455, 0.6763, 0.8638], ["La", 0.6777, 0.6263, 0.854], ["O", 0.4345, 0.4215, 0.5032], ["La", 0.9192, 0.8816, 0.0371], ["La", 0.6411, 0.0882, 0.2324], ["La", 0.3839, 0.6091, 0.3947], ["O", 0.0789, 0.5614, 0.2292], ["N", 0.3645, 0.1142, 0.5837], ["La", 0.5631, 0.9219, 0.9528], ["O", 0.8932, 0.1503, 0.5613], ["La", 0.2155, 0.4177, 0.1605], ["La", 0.5627, 0.2964, 0.9369], ["La", 0.9305, 0.5767, 0.0949], ["La", 0.7728, 0.1494, 0.7217], ["Al", 0.7528, 0.0743, 0.9887], ["La", 0.2886, 0.1085, 0.1192], ["La", 0.8263, 0.8715, 0.7592], ["O", 0.7049, 0.2913, 0.2716], ["N", 0.7187, 0.0051, 0.852], ["O", 0.9822, 0.6158, 0.4908], ["La", 0.6853, 0.4581, 0.1806], ["O", 0.2732, 0.7533, 0.3471], ["N", 0.2556, 0.4568, 0.9761], ["La", 0.5388, 0.0332, 0.5631], ["N", 0.0182, 0.8034, 0.1985], ["N", 0.5317, 0.7371, 0.9042], ["O", 0.8166, 0.1043, 0.322], ["O", 0.7373, 0.9411, 0.5835], ["Al", 0.1385, 0.2058, 0.2931], ["O", 0.2837, 0.6165, 0.7684], ["N", 0.4943, 0.8426, 0.5489], ["O", 0.092, 0.116, 0.1819], ["O", 0.652, 0.2107, 0.5694], ["La", 0.0854, 0.4679, 0.4161], ["O", 0.2465, 0.8501, 0.6529], ["O", 0.2043, 0.343, 0.5172], ["La", 0.1088, 0.9511, 0.2873], ["O", 0.6257, 0.1362, 0.0379], ["O", 0.1729, 0.3697, 0.7675], ["N", 0.9113, 0.5281, 0.8467], ["N", 0.8788, 0.1571, 0.0044], ["O", 0.726, 0.4493, 0.5459]]}, "run_times": ["r²SCAN and HSE06 on the channel's crystal in our DFT code (8 atoms): 26 s on 16 vCPUs (Intel Xeon).", "melt, quench and vibrations of the glass with PET-MAD, 6 runs (92 atoms): 1,644 to 2,955 s each on 4 vCPUs (AMD EPYC).", "r²SCAN relaxation of the glass in our DFT code, 6 runs (92 atoms): 288 to 841 s each on 16 vCPUs (AMD EPYC, Intel Xeon).", "levels of the glass in our DFT code, once with HSE06 and twice with dielectric-dependent PBE0, 6 runs (92 atoms): 302 to 746 s each on 16 vCPUs (AMD EPYC, Intel Xeon).", "melt and quench of the insulator on the channel with PET-MAD, 10 runs (208 atoms): 498 to 1,017 s each on 16 vCPUs (AMD EPYC, Intel Xeon).", "r²SCAN relaxation of the stack in our DFT code, 10 runs (208 atoms): 173 to 416 s each on 16 vCPUs (AMD EPYC, Intel Xeon)."]}